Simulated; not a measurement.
{"formula": "EuSbO2Br", "space_group": "Cmcm", "property": "electric field gradients and quadrupole couplings", "method": {"name": "r²SCAN", "program": "dft", "known_error": "In our tests on 74 crystals, none a known magnet or with a U, 83 quadrupole couplings lay typically 10% from the measured ones, but small ones can be far off, and in four salts with nearly degenerate d orbitals Fe's Mössbauer splittings were mostly 1.6 to 3 times too large."}, "notes": ["The gradients are for atoms at rest. Vzz is the tensor's principal value of largest size. A coupling is the size of eQVzz/h, for the isotope's tabulated quadrupole moment Q (Stone, IAEA, INDC(NDS)-0833, 2021).", "Spin–orbit coupling is left out, which can move the gradients at and beside Eu and Sb. In our tests it moved some heavy elements' by next to nothing, and Bi's in Bi₂Se₃ by over half.", "We haven't compared a gradient at Eu with measurement, so the known error doesn't cover it.", "The gradients are those of the magnetic state, whose order, uneven filling of the orbitals or slight distortion can give a site a gradient or an asymmetry that the structure's symmetry forbids. Where it makes a site's atoms differ, the largest is given. An NQR line leaves out the hyperfine field of that order, which would split it.", "The remaining notes are on the crystal's structure and ground state.", "r²SCAN can make the volume of a compound of divalent Eu 5% too small.", "r²SCAN puts europium's filled 4f states too high, so the real gap may be much wider than r²SCAN's.", "The ground state's two gaps alone don't show whether spin–orbit coupling has inverted the bands.", "With spin–orbit coupling a gap in r²SCAN is usually too narrow, unless the bands are inverted, so it needn't be nearer the real one than the gap without.", "r²SCAN can choose the wrong magnetic order, or give one to a crystal that really has none."], "caution": "The crystal's structure or ground state is in some doubt; see the notes after the results.", "structure": {"cell": {"a": 5.708, "b": 12.542, "c": 5.494}, "sites": [["Eu", "4c", 0, 0.1134, 0.25], ["Sb", "4c", 0, 0.4257, 0.25], ["O", "8e", 0.2752, 0, 0], ["Br", "4c", 0, 0.7559, 0.25]], "relaxed_in": "r²SCAN", "starting_structure": "a calculated one, made by putting other elements into a structure from the Materials Project or the Crystallography Open Database and relaxing it with the learned potential PET-OMat"}, "values": {"sites": {"Eu": {"Vzz_1e21_V_per_m2": 5.23, "asymmetry": 0.19, "isotope": "151Eu", "quadrupole_coupling_size_MHz": 114, "highest_NQR_line_MHz": 34.0}, "Sb": {"Vzz_1e21_V_per_m2": -28.3, "asymmetry": 0.19, "isotope": "121Sb", "quadrupole_coupling_size_MHz": 372, "highest_NQR_line_MHz": 111}, "O": {"Vzz_1e21_V_per_m2": 6.01, "asymmetry": 0.76, "isotope": "17O", "quadrupole_coupling_size_MHz": 3.72, "highest_NQR_line_MHz": 1.02}, "Br": {"Vzz_1e21_V_per_m2": 0.55, "asymmetry": 0.14, "Vzz_axis": "along b", "isotope": "79Br", "quadrupole_coupling_size_MHz": 4.11, "highest_NQR_line_MHz": 2.06}}}, "ground_state": {"method": "r²SCAN", "program": "dft", "energy_above_hull_meV_per_atom": 0, "magnetic_order": "ferromagnetic"}, "notes_on_the_results": {"notes": ["By Löwdin's projections, Br's p orbital along the axis of Vzz holds 1.81 electrons, and the two across it 1.81 each on average. These counts move charge from anions to cations, so they compare only between sites with like neighbours, and to about 0.03 electron. In our tests an imbalance of under 0.2 electron followed the gradient poorly.", "The remaining notes are on the crystal's structure and ground state.", "Going by its formulas, the lowest mixture of competing phases holds more trivalent Eu than the crystal does. r²SCAN binds that ion too weakly, and so puts the crystal too low against that mixture."]}, "run_times": {"this_property": ["r²SCAN single point with electric field gradients (10 atoms, 240 k-points, spin-polarised): 2.3 min on 4 vCPUs (Intel Xeon).", "r²SCAN single point (10 atoms, 240 k-points, spin-polarised): 2.4 min on 4 vCPUs (Intel Xeon).", "Together these used 19 vCPU-minutes."]}}